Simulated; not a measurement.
{"series": "GaN with 4 Ca on cation sites and 4 Hf on cation sites, in a cell of 48 formula units, as a film", "what_changes": "the strain", "about": "These values are gathered from the members' own records, and the series may have further members that aren't given here. A pair of members is compared in the methods that have both. The methods disagree on it if two put it in opposite orders, each by more than any stated margin, and it's otherwise too close to tell if one is within that margin. Signs are counted likewise. A percentage is null where the mean size is within the margin. Agreement between methods doesn't show that they're right.", "quantities": [{"quantity": "the wurtzite phase's gap, in eV", "methods_and_checks": ["DFT, from structures that the learned potential PET-MAD proposed. Each semilocal functional has its own relaxations, and any other method is a single point on those of r²SCAN+rVV10. A film is a bulk cell, strained from its own composition's stress-free wurtzite phase. The gap counts a defect's level. The nearest checks against measurements follow. The HSE06 gap, against AlScN, AlBN, AlYN and ZnMgO films: 12% off on 13 values (mark 10%); the changes are 39% off; 7 of 8 go the right way. This missed our marks."], "members": [{"member": "-2%", "r²SCAN+rVV10": 2.15, "r²SCAN": 2.15, "PBEsol": 1.7, "LDA": 1.9, "HSE06": 3.03}, {"member": "0%", "r²SCAN+rVV10": 2.06, "r²SCAN": 2.06, "PBEsol": 1.61, "LDA": 1.81, "HSE06": 2.94}, {"member": "2%", "r²SCAN+rVV10": 1.88, "r²SCAN": 1.88, "PBEsol": 1.45, "LDA": 1.65, "HSE06": 2.75}], "agreement": {"margin": 0.03, "all methods": {"on_each_member's_sign": {"agree": 3, "disagree": 0}, "on_each_pair's_order": {"agree": 3, "disagree": 0}}, "r²SCAN against r²SCAN+rVV10": {"on_each_member's_sign": {"agree": 3, "disagree": 0}, "on_each_pair's_order": {"agree": 3, "disagree": 0}, "mean_difference": 0.0, "mean_absolute_difference_as_percent_of_the_mean_size": 0.0, "mean_absolute_difference_in_changes_between_members_as_percent_of_their_mean_size": 0.0}, "PBEsol against r²SCAN+rVV10": {"on_each_member's_sign": {"agree": 3, "disagree": 0}, "on_each_pair's_order": {"agree": 3, "disagree": 0}, "mean_difference": -0.443, "mean_absolute_difference_as_percent_of_the_mean_size": 21.8, "mean_absolute_difference_in_changes_between_members_as_percent_of_their_mean_size": 7.4}, "LDA against r²SCAN+rVV10": {"on_each_member's_sign": {"agree": 3, "disagree": 0}, "on_each_pair's_order": {"agree": 3, "disagree": 0}, "mean_difference": -0.243, "mean_absolute_difference_as_percent_of_the_mean_size": 12.0, "mean_absolute_difference_in_changes_between_members_as_percent_of_their_mean_size": 7.4}, "HSE06 against r²SCAN+rVV10": {"on_each_member's_sign": {"agree": 3, "disagree": 0}, "on_each_pair's_order": {"agree": 3, "disagree": 0}, "mean_difference": 0.877, "mean_absolute_difference_as_percent_of_the_mean_size": 43.2, "mean_absolute_difference_in_changes_between_members_as_percent_of_their_mean_size": 3.7}}}, {"quantity": "the barrier to uniform reversal by the layered hexagonal structure, in meV per formula unit", "methods_and_checks": ["DFT, from structures that the learned potential PET-MAD proposed. Each semilocal functional has its own relaxations, and any other method is a single point on those of r²SCAN+rVV10. A film is a bulk cell, strained from its own composition's stress-free wurtzite phase. A barrier is its top over the starting state, so it leaves out the larger climb from any lower structure on the way. Barriers have no measured values. The nearest checks against measurements follow, for r²SCAN+rVV10. The steepest slope of a uniform reversal's energy against its polarisation, in stress-free cells, against alloy films' coercive fields: 4.0 times as large on 9 values (mark 50%). This missed our marks. In clamped AlScN it's 6 times. Films switch by nuclei and moving walls. That slope's relative changes, against those of coercive fields: the changes are 39% off; 12 of 14 go the right way. This met our marks."], "members": [{"member": "-2%", "r²SCAN+rVV10": 545.0, "r²SCAN": 531.4, "PBEsol": 514.9, "LDA": 540.5, "HSE06": 542.7}, {"member": "0%", "r²SCAN+rVV10": 440.2, "r²SCAN": 437.3, "PBEsol": 415.2, "LDA": 433.1, "HSE06": 446.7}, {"member": "2%", "r²SCAN+rVV10": 345.9, "r²SCAN": 350.0, "PBEsol": 324.2, "LDA": 335.6, "HSE06": 357.8}], "agreement": {"margin": 2.0, "all methods": {"on_each_member's_sign": {"agree": 3, "disagree": 0}, "on_each_pair's_order": {"agree": 3, "disagree": 0}}, "r²SCAN against r²SCAN+rVV10": {"on_each_member's_sign": {"agree": 3, "disagree": 0}, "on_each_pair's_order": {"agree": 3, "disagree": 0}, "mean_difference": -4.13, "mean_absolute_difference_as_percent_of_the_mean_size": 1.5, "mean_absolute_difference_in_changes_between_members_as_percent_of_their_mean_size": 8.9}, "PBEsol against r²SCAN+rVV10": {"on_each_member's_sign": {"agree": 3, "disagree": 0}, "on_each_pair's_order": {"agree": 3, "disagree": 0}, "mean_difference": -25.6, "mean_absolute_difference_as_percent_of_the_mean_size": 5.8, "mean_absolute_difference_in_changes_between_members_as_percent_of_their_mean_size": 4.2}, "LDA against r²SCAN+rVV10": {"on_each_member's_sign": {"agree": 3, "disagree": 0}, "on_each_pair's_order": {"agree": 3, "disagree": 0}, "mean_difference": -7.3, "mean_absolute_difference_as_percent_of_the_mean_size": 1.6, "mean_absolute_difference_in_changes_between_members_as_percent_of_their_mean_size": 2.9}, "HSE06 against r²SCAN+rVV10": {"on_each_member's_sign": {"agree": 3, "disagree": 0}, "on_each_pair's_order": {"agree": 3, "disagree": 0}, "mean_difference": 5.37, "mean_absolute_difference_as_percent_of_the_mean_size": 1.6, "mean_absolute_difference_in_changes_between_members_as_percent_of_their_mean_size": 7.1}}}, {"quantity": "the barrier on the lowest free path found, in meV per formula unit", "methods_and_checks": ["DFT, from structures that the learned potential PET-MAD proposed. Each semilocal functional has its own relaxations, and any other method is a single point on those of r²SCAN+rVV10. A film is a bulk cell, strained from its own composition's stress-free wurtzite phase. A barrier is its top over the starting state, so it leaves out the larger climb from any lower structure on the way. On a free path the rows of atoms needn't reverse in step, so its barrier depends on the cell's size. The main method is r²SCAN+rVV10. The other methods have only the saddle that is highest in the main one. Barriers have no measured values. The nearest checks against measurements follow, for r²SCAN+rVV10. The steepest slope of a uniform reversal's energy against its polarisation, in stress-free cells, against alloy films' coercive fields: 4.0 times as large on 9 values (mark 50%). This missed our marks. In clamped AlScN it's 6 times. Films switch by nuclei and moving walls. That slope's relative changes, against those of coercive fields: the changes are 39% off; 12 of 14 go the right way. This met our marks."], "members": [{"member": "-2%", "r²SCAN+rVV10": 110.2, "r²SCAN": 103.8, "PBEsol": 102.5, "LDA": 109.4, "HSE06": 102.0}, {"member": "0%", "r²SCAN+rVV10": 94.8, "r²SCAN": 89.6, "PBEsol": 87.7, "LDA": 93.8, "HSE06": 87.4}, {"member": "2%", "r²SCAN+rVV10": 83.2, "r²SCAN": 79.2, "PBEsol": 77.3, "LDA": 82.3, "HSE06": 77.9}], "agreement": {"margin": 2.0, "all methods": {"on_each_member's_sign": {"agree": 3, "disagree": 0}, "on_each_pair's_order": {"agree": 3, "disagree": 0}}, "r²SCAN against r²SCAN+rVV10": {"on_each_member's_sign": {"agree": 3, "disagree": 0}, "on_each_pair's_order": {"agree": 3, "disagree": 0}, "mean_difference": -5.2, "mean_absolute_difference_as_percent_of_the_mean_size": 5.4, "mean_absolute_difference_in_changes_between_members_as_percent_of_their_mean_size": 8.9}, "PBEsol against r²SCAN+rVV10": {"on_each_member's_sign": {"agree": 3, "disagree": 0}, "on_each_pair's_order": {"agree": 3, "disagree": 0}, "mean_difference": -6.9, "mean_absolute_difference_as_percent_of_the_mean_size": 7.2, "mean_absolute_difference_in_changes_between_members_as_percent_of_their_mean_size": 6.7}, "LDA against r²SCAN+rVV10": {"on_each_member's_sign": {"agree": 3, "disagree": 0}, "on_each_pair's_order": {"agree": 3, "disagree": 0}, "mean_difference": -0.9, "mean_absolute_difference_as_percent_of_the_mean_size": 0.9, "mean_absolute_difference_in_changes_between_members_as_percent_of_their_mean_size": 0.7}, "HSE06 against r²SCAN+rVV10": {"on_each_member's_sign": {"agree": 3, "disagree": 0}, "on_each_pair's_order": {"agree": 3, "disagree": 0}, "mean_difference": -6.97, "mean_absolute_difference_as_percent_of_the_mean_size": 7.3, "mean_absolute_difference_in_changes_between_members_as_percent_of_their_mean_size": 10.7}}}, {"quantity": "the polarisation that reverses by the layered hexagonal structure, in μC/cm²", "methods_and_checks": ["DFT, from structures that the learned potential PET-MAD proposed. Each semilocal functional has its own relaxations, and any other method is a single point on those of r²SCAN+rVV10. A film is a bulk cell, strained from its own composition's stress-free wurtzite phase. The nearest checks against measurements follow, for r²SCAN+rVV10. The polarisation, against the remanent one of AlScN, AlBN, AlYN, AlGdN, GaScN and ZnMgO films: 7% off on 15 values (mark 10%); the changes are 37% off; 6 of 6 go the right way. This met our marks."], "members": [{"member": "-2%", "r²SCAN+rVV10": 132.5, "r²SCAN": 131.8, "PBEsol": 132.2, "LDA": 135.0}, {"member": "0%", "r²SCAN+rVV10": 123.6, "r²SCAN": 123.2, "PBEsol": 123.4, "LDA": 125.8}, {"member": "2%", "r²SCAN+rVV10": 115.0, "r²SCAN": 114.9, "PBEsol": 114.9, "LDA": 116.9}], "agreement": {"margin": 0.3, "all methods": {"on_each_member's_sign": {"agree": 3, "disagree": 0}, "on_each_pair's_order": {"agree": 3, "disagree": 0}}, "r²SCAN against r²SCAN+rVV10": {"on_each_member's_sign": {"agree": 3, "disagree": 0}, "on_each_pair's_order": {"agree": 3, "disagree": 0}, "mean_difference": -0.4, "mean_absolute_difference_as_percent_of_the_mean_size": 0.3, "mean_absolute_difference_in_changes_between_members_as_percent_of_their_mean_size": 3.4}, "PBEsol against r²SCAN+rVV10": {"on_each_member's_sign": {"agree": 3, "disagree": 0}, "on_each_pair's_order": {"agree": 3, "disagree": 0}, "mean_difference": -0.2, "mean_absolute_difference_as_percent_of_the_mean_size": 0.2, "mean_absolute_difference_in_changes_between_members_as_percent_of_their_mean_size": 1.1}, "LDA against r²SCAN+rVV10": {"on_each_member's_sign": {"agree": 3, "disagree": 0}, "on_each_pair's_order": {"agree": 3, "disagree": 0}, "mean_difference": 2.2, "mean_absolute_difference_as_percent_of_the_mean_size": 1.8, "mean_absolute_difference_in_changes_between_members_as_percent_of_their_mean_size": 3.4}}}]}